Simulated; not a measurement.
{"formula": "GaAlAsP", "space_group": "R3m", "property": "elastic stiffness", "method": {"name": "r²SCAN, from the stresses under strains of about 1% with the atoms relaxed, at 0 K", "program": "dft", "known_error": "In our tests of r²SCAN on semiconductors and insulators without moments, the bulk modulus was typically 6% from the measured one (167 crystals), and the shear modulus 4%, mostly too high (57)."}, "notes": ["The constants are the independent ones, in Voigt's notation, with x along a and y in the plane of a and b.", "The first three moduli are a polycrystal's, as Hill's means of Reuss's and Voigt's bounds, and they give the sound speeds and the Debye temperature. The hydrostatic bulk modulus is a single crystal's, in the limit of zero pressure. The minimum conductivity is Cahill's estimate of what vibrations alone would carry in the same solid fully disordered, at high temperature, and isn't the crystal's.", "An elastically stable crystal can still have unstable vibrations.", "The remaining notes are on the crystal's structure and ground state.", "The gap in r²SCAN is typically 20 to 30% too narrow, by our tests."], "structure": {"cell": {"a": 3.937, "c": 19.294}, "sites": [["Ga", "3a", 0, 0, 0], ["Al", "3a", 0, 0, 0.4957], ["As", "3a", 0, 0, 0.8729], ["P", "3a", 0, 0, 0.3728]], "relaxed_in": "r²SCAN", "starting_structure": "a calculated one from the Alexandria database"}, "values": {"bulk_modulus_GPa": 80.6, "shear_modulus_GPa": 50.0, "young_modulus_GPa": 124, "poisson_ratio": 0.24, "elastically_stable": true, "elastic_constants_GPa": {"C11": 156, "C12": 47.3, "C13": 38.1, "C33": 167, "C44": 44.2, "C14": -13.6}, "density_g_per_cm3": 3.9, "hydrostatic_bulk_modulus_GPa": 80.6, "bulk_modulus_bounds_GPa": [80.6, 80.6], "shear_modulus_bounds_GPa": [47.9, 52.2], "universal_anisotropy_index": 0.45, "bulk_over_shear_modulus": 1.61, "young_moduli_along_x_y_z_GPa": [130, 130, 153], "linear_compressibilities_along_x_y_z_per_TPa": [4.16, 4.16, 4.08], "longitudinal_sound_speed_km_per_s": 6.15, "transverse_sound_speed_km_per_s": 3.58, "mean_sound_speed_km_per_s": 3.98, "debye_temperature_K": 425, "minimum_lattice_thermal_conductivity_W_per_m_K": 0.96}, "ground_state": {"method": "r²SCAN", "program": "dft", "energy_above_hull_meV_per_atom": 32, "magnetic_order": "none"}, "run_times": {"this_property": ["r²SCAN relaxation in a fixed cell for the elastic constants, 4 runs (4 atoms, 242 k-points, 4 steps): 11 to 13 s each on 4 vCPUs (AMD EPYC), summing to 49 s."]}}